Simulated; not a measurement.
{"material": "amorphous Ba₂Y₂O₅ on InP", "family": "amorphous insulators on silicon, germanium and other cubic channels", "design": {"channel": "InP", "host": "Y", "guest": "Ba", "share": 0.5, "nitrogen": 0}, "what": "one cell of amorphous Ba₂Y₂O₅", "formula": "Ba20Y20O50", "method": "Quenched from the melt with the learned potential PET-MAD, which also gave the vibrations, and relaxed with its cell in r²SCAN (our DFT code). The gap with vibrations is from one snapshot, so its difference from the gap at rest is noisy. A gap is at Γ. It passes over one filled level for every 20 anions, and up to as many empty ones that are spread over fewer than ten atoms. The optical permittivity is from r²SCAN in VASP.", "check_against_measurements": {"summary": "This method failed its check, against internal photoemission from one group on 12 channels and photoemission from seven groups on silicon. Between channels, a change in the insulator's conduction edge over the channel's valence edge was 0.68 eV off (root mean square), where 0.5 was allowed and predicting no change gives 0.70. A change of insulator was 0.69 eV off for electrons, against 0.64, and 0.87 for holes, against 0.92. Without silica, both were about twice as far off as predicting no change. Against internal photoemission, the conduction edges of insulators other than silica lay 0.5 eV too low on silicon, on average, and 0.5 eV too high on germanium. Barriers for holes were 0.7 eV too high on average, and Al₂O₃'s and HfO₂'s on silicon 0.9 to 2.3 eV too high. Nine of the alloy channels weren't compared, SiGe among them. The channel's gap, which the barrier for electrons subtracts, is unchecked, as are the density, the permittivity and the bonds.", "properties": {}}, "caveats": ["By our own rule, a cell is partly crystallised if its cations' strongest Bragg peak is over half a perfect crystal's. Glassy ones have 0.15 to 0.4 of it, and some lie between.", "The hybrid's gaps of these glasses can miss those of real films by about 2 eV either way. Silica's is 9.9 eV against a measured 8.9 (Afanas'ev and Stesmans, 2000)."], "quench_ps": 13.8, "partly_crystallised": false, "density_g_cm3": 4.535, "optical_permittivity_zz": 3.267, "gap_ev": {"r2scan": 2.658, "hse06": 3.424, "dielectric_dependent_pbe0": 4.575, "dielectric_dependent_pbe0_with_vibrations": 4.422}, "cations": {"Ba": {"anions_around": 4.7, "median_bond_angstrom": 2.644}, "Y": {"anions_around": 5.5, "median_bond_angstrom": 2.245}}, "largest_force_left_ev_angstrom": 0.042, "structure_from_learned_potential": {"lattice_angstrom": [[12.478, 0.0, 0.0], [0.0, 12.478, 0.0], [0.0, 0.0, 12.478]], "sites_fractional": [["Ba", 0.2857, 0.1988, 0.688], ["Ba", 0.03, 0.2991, 0.1136], ["O", 0.4145, 0.1317, 0.4344], ["O", 0.3577, 0.7648, 0.8262], ["Ba", 0.0276, 0.9494, 0.0652], ["O", 0.41, 0.3058, 0.8292], ["Y", 0.8076, 0.4025, 0.9647], ["O", 0.6414, 0.8856, 0.3827], ["Ba", 0.0527, 0.9097, 0.6595], ["Y", 0.5421, 0.8187, 0.2472], ["O", 0.9856, 0.5177, 0.6787], ["O", 0.8541, 0.3631, 0.4584], ["Ba", 0.5337, 0.2942, 0.4471], ["Y", 0.541, 0.0349, 0.358], ["O", 0.4682, 0.541, 0.8306], ["O", 0.4026, 0.4787, 0.6005], ["O", 0.7052, 0.7582, 0.1886], ["Ba", 0.3004, 0.1896, 0.0058], ["O", 0.9083, 0.8909, 0.4343], ["O", 0.1898, 0.058, 0.7944], ["Y", 0.2799, 0.932, 0.8771], ["O", 0.4057, 0.3752, 0.0594], ["O", 0.1284, 0.8942, 0.2388], ["O", 0.1322, 0.6656, 0.4574], ["O", 0.643, 0.519, 0.6629], ["O", 0.8955, 0.1947, 0.2249], ["O", 0.5027, 0.805, 0.0686], ["O", 0.7679, 0.6661, 0.4453], ["Y", 0.8004, 0.7873, 0.3294], ["O", 0.6651, 0.9465, 0.7183], ["Ba", 0.7201, 0.1231, 0.134], ["Y", 0.0426, 0.1579, 0.8505], ["Y", 0.5502, 0.3211, 0.983], ["Ba", 0.5783, 0.5958, 0.4749], ["O", 0.4653, 0.7451, 0.6134], ["Ba", 0.2492, 0.0421, 0.3544], ["O", 0.5585, 0.001, 0.188], ["O", 0.8234, 0.5428, 0.8569], ["O", 0.8926, 0.4543, 0.1072], ["Y", 0.3819, 0.6172, 0.7043], ["O", 0.4508, 0.6844, 0.306], ["Ba", 0.1646, 0.5109, 0.5826], ["Y", 0.4602, 0.6802, 0.9536], ["O", 0.9396, 0.3095, 0.8966], ["O", 0.9478, 0.7056, 0.2866], ["O", 0.2358, 0.5348, 0.7782], ["Y", 0.32, 0.4471, 0.9223], ["Ba", 0.9478, 0.6421, 0.0875], ["O", 0.5851, 0.4517, 0.3316], ["O", 0.1713, 0.9169, 0.4835], ["O", 0.1761, 0.3569, 0.9496], ["O", 0.6118, 0.5978, 0.0081], ["O", 0.4453, 0.9863, 0.8272], ["Y", 0.8045, 0.9097, 0.8365], ["O", 0.8548, 0.7777, 0.9508], ["Ba", 0.6041, 0.127, 0.7845], ["Y", 0.0653, 0.4231, 0.8284], ["O", 0.6039, 0.7453, 0.8475], ["Ba", 0.3294, 0.7717, 0.4552], ["Ba", 0.8554, 0.1567, 0.4072], ["Y", 0.5199, 0.3955, 0.7138], ["Ba", 0.286, 0.8103, 0.1483], ["O", 0.1123, 0.282, 0.7272], ["O", 0.6517, 0.3851, 0.8531], ["Y", 0.6898, 0.7691, 0.0192], ["O", 0.5387, 0.1533, 0.9869], ["O", 0.6945, 0.3212, 0.0775], ["O", 0.0919, 0.1302, 0.0143], ["Y", 0.5114, 0.984, 0.02], ["O", 0.9294, 0.0286, 0.8275], ["Ba", 0.933, 0.5625, 0.4463], ["O", 0.8718, 0.8032, 0.7117], ["Y", 0.6572, 0.5731, 0.8291], ["O", 0.333, 0.9866, 0.0311], ["O", 0.1007, 0.7434, 0.7479], ["O", 0.3116, 0.6094, 0.007], ["O", 0.0469, 0.5849, 0.9148], ["Y", 0.5175, 0.8519, 0.7449], ["Ba", 0.7429, 0.8428, 0.5645], ["Y", 0.1864, 0.682, 0.8846], ["Ba", 0.7656, 0.3909, 0.2642], ["O", 0.1677, 0.8316, 0.9764], ["Ba", 0.804, 0.3862, 0.6533], ["O", 0.604, 0.2677, 0.6376], ["O", 0.399, 0.9123, 0.3221], ["O", 0.6848, 0.9445, 0.9712], ["Y", 0.0613, 0.8165, 0.3803], ["Ba", 0.4891, 0.5273, 0.1832], ["O", 0.6635, 0.1627, 0.3461], ["Y", 0.9431, 0.6602, 0.7851]]}, "structure_after_r2scan": {"lattice_angstrom": [[12.441, 0.022, 0.491], [0.022, 12.413, 0.001], [0.491, 0.001, 12.645]], "sites_fractional": [["Ba", 0.2992, 0.2013, 0.6895], ["Ba", 0.0244, 0.2906, 0.1067], ["O", 0.4141, 0.1298, 0.4523], ["O", 0.3576, 0.7645, 0.83], ["Ba", 0.0161, 0.9652, 0.0987], ["O", 0.4215, 0.3044, 0.8376], ["Y", 0.8082, 0.4039, 0.9742], ["O", 0.6349, 0.8832, 0.378], ["Ba", 0.0664, 0.912, 0.6732], ["Y", 0.5357, 0.8181, 0.247], ["O", 0.9795, 0.5125, 0.7056], ["O", 0.8752, 0.3683, 0.4344], ["Ba", 0.5272, 0.295, 0.4626], ["Y", 0.5397, 0.0345, 0.3594], ["O", 0.4717, 0.5401, 0.8343], ["O", 0.435, 0.4681, 0.6074], ["O", 0.7049, 0.764, 0.1773], ["Ba", 0.3004, 0.1895, 0.0037], ["O", 0.8889, 0.9117, 0.4207], ["O", 0.1935, 0.0501, 0.7864], ["Y", 0.277, 0.9345, 0.8836], ["O", 0.4021, 0.3762, 0.0657], ["O", 0.1341, 0.9278, 0.2499], ["O", 0.1024, 0.6786, 0.4362], ["O", 0.6642, 0.5221, 0.667], ["O", 0.9031, 0.1342, 0.1995], ["O", 0.4938, 0.8035, 0.0738], ["O", 0.782, 0.6676, 0.4168], ["Y", 0.7939, 0.803, 0.3133], ["O", 0.6693, 0.9388, 0.7128], ["Ba", 0.7172, 0.1117, 0.1187], ["Y", 0.0443, 0.1536, 0.848], ["Y", 0.5503, 0.3188, 0.9863], ["Ba", 0.5873, 0.5964, 0.4734], ["O", 0.4652, 0.74, 0.6139], ["Ba", 0.2495, 0.0525, 0.3642], ["O", 0.5534, 0.9998, 0.1877], ["O", 0.8148, 0.5611, 0.8955], ["O", 0.8844, 0.4495, 0.1201], ["Y", 0.3891, 0.6049, 0.7065], ["O", 0.452, 0.6809, 0.3189], ["Ba", 0.1373, 0.5741, 0.6009], ["Y", 0.454, 0.6813, 0.956], ["O", 0.9476, 0.309, 0.9126], ["O", 0.9556, 0.75, 0.2526], ["O", 0.2412, 0.5288, 0.7869], ["Y", 0.3234, 0.4479, 0.9311], ["Ba", 0.925, 0.6465, 0.0796], ["O", 0.5834, 0.448, 0.3376], ["O", 0.1589, 0.9218, 0.4856], ["O", 0.1772, 0.3596, 0.9597], ["O", 0.5962, 0.5972, 0.0122], ["O", 0.4463, 0.9844, 0.8292], ["Y", 0.8034, 0.913, 0.8279], ["O", 0.852, 0.7827, 0.9376], ["Ba", 0.6062, 0.1216, 0.783], ["Y", 0.0763, 0.4214, 0.8349], ["O", 0.6021, 0.7433, 0.8467], ["Ba", 0.326, 0.7777, 0.4606], ["Ba", 0.8543, 0.1231, 0.3899], ["Y", 0.5403, 0.3925, 0.7215], ["Ba", 0.2702, 0.8147, 0.1471], ["O", 0.1213, 0.2768, 0.7371], ["O", 0.6614, 0.3854, 0.8582], ["Y", 0.6836, 0.7666, 0.0113], ["O", 0.5367, 0.1503, 0.9876], ["O", 0.6892, 0.3159, 0.0788], ["O", 0.0975, 0.125, 0.0037], ["Y", 0.5056, 0.9817, 0.0231], ["O", 0.9247, 0.0362, 0.8086], ["Ba", 0.9482, 0.5616, 0.369], ["O", 0.8816, 0.8011, 0.7089], ["Y", 0.6596, 0.5697, 0.8349], ["O", 0.3275, 0.9845, 0.0356], ["O", 0.1102, 0.7249, 0.7389], ["O", 0.3008, 0.6113, 0.0087], ["O", 0.0434, 0.5861, 0.9201], ["Y", 0.517, 0.8466, 0.7438], ["Ba", 0.7576, 0.8209, 0.566], ["Y", 0.1861, 0.6811, 0.8881], ["Ba", 0.7547, 0.362, 0.2706], ["O", 0.1601, 0.831, 0.9782], ["Ba", 0.8237, 0.3876, 0.6284], ["O", 0.6187, 0.2642, 0.6356], ["O", 0.3956, 0.9132, 0.3315], ["O", 0.6786, 0.9429, 0.9651], ["Y", 0.0493, 0.8384, 0.3777], ["Ba", 0.4881, 0.5228, 0.192], ["O", 0.6638, 0.1606, 0.34], ["Y", 0.9381, 0.6632, 0.8025]]}, "run_times": ["r²SCAN and HSE06 on the channel's crystal in our DFT code (8 atoms): 28 s on 16 vCPUs (AMD EPYC).", "melt, quench and vibrations of the glass with PET-MAD, 6 runs (90 atoms): 1,698 to 1,797 s each on 4 vCPUs (AMD EPYC).", "r²SCAN relaxation of the glass in our DFT code, 6 runs (90 atoms): 256 to 792 s each on 16 vCPUs (AMD EPYC, Intel Xeon).", "levels of the glass in our DFT code, once with HSE06 and twice with dielectric-dependent PBE0, 6 runs (90 atoms): 210 to 489 s each on 16 vCPUs (AMD EPYC).", "melt and quench of the insulator on the channel with PET-MAD, 10 runs (226 atoms): 480 to 1,167 s each on 16 vCPUs (AMD EPYC, Intel Xeon).", "r²SCAN relaxation of the stack in our DFT code, 10 runs (226 atoms): 223 to 738 s each on 16 vCPUs (AMD EPYC, Intel Xeon)."]}